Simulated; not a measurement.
{"formula": "PtS", "space_group": "P4_2/mmc", "property": "point defect", "of": {"defect": "Se on S's site"}, "method": {"name": "HSE06 supercell at one k-point, with the atoms held where r²SCAN left them after a search in PBEsol, and corrected for its size", "program": "VASP 6.6.1, with our DFT code for the band gap and the permittivities, and pydefect 0.10.1 for the correction", "known_error": "This sort of defect wasn't checked systematically, but donors' levels deeper than 0.1 eV were 0.3 eV from measured ones on average, and anion vacancies' 0.5 eV."}, "notes": ["Charges from +2 to −2 were calculated, in a supercell of 48 atoms whose images lie 9.9 Å apart. There, at one k-point, VASP relaxed twelve defect structures with PBEsol, and then, with r²SCAN, the best at each charge that the defect held. A relaxation stops, often at its first step in the second functional, once it is predicted to gain under 4 meV more in the first or 8 meV in the second, and that gain is counted. One that runs out of steps may have up to 50 meV left. The size correction (after Kumagai and Oba) uses a static permittivity of 12.3 to 16.5 by axis.", "An electron that might trap itself beside it wasn't sought. Only the nearest neighbours are listed, so longer bonds may be left out."], "caution": "The crystal's structure or ground state is in some doubt; see the notes after the results.", "values": {"host_band_gap_eV": 1.66, "stable_charges": [0], "transition_levels": []}, "structure": {"cell": {"a": 3.495, "c": 6.112}, "sites": [["Pt", "2c", 0, 0.5, 0], ["S", "2e", 0, 0, 0.25]], "relaxed_in": "r²SCAN", "starting_structure": "a measured one from the Crystallography Open Database"}, "ground_state": {"method": "r²SCAN", "program": "our DFT code", "energy_above_hull_meV_per_atom": 0, "magnetic_order": "none"}, "notes_on_the_results": {"notes": ["VASP then ran HSE06 on one of the defect's structures and on the perfect cell, with the atoms held. Those are the states that were stable in r²SCAN or might become so, and the hybrid hasn't tested any other charge. The valence-band top is the perfect cell's highest level, moved by r²SCAN's step from its k-point to the true top, and the gap of 1.7 eV is HSE06's by our DFT code. These values leave out spin–orbit coupling, which narrows the ground state's gap by 0.09 eV.", "The defect is neutral at every Fermi level, with no level found in the gap. No positive state was found to be stable in the gap. No negative state was found to be stable in the gap.", "Counting from the valence-band top, the study from r²SCAN's energies, in the same gap, has no level in the gap.", "At a charge of 0, it has 4 Pt at 2.39 Å, where S had 4 Pt at 2.32 Å.", "The remaining notes are on the crystal's structure and ground state.", "Learned potentials relaxed some other structures of this formula and put them higher, and DFT didn't calculate them, so one may still be lower.", "At its size, the gap in r²SCAN is typically 20 to 40% too narrow, by our tests, and can be under half the real one."]}, "run_times": {"this_property": ["Our DFT code, r²SCAN single point (4 atoms, 128 k-points): 1 s on 4 vCPUs (AMD EPYC).", "Our DFT code, HSE06 single point with band energies (4 atoms, 216 k-points, bands at 2 k-points): 30 s on 16 vCPUs (AMD EPYC).", "Our DFT code, r²SCAN single point with band energies (4 atoms, 405 k-points, bands at 4 k-points): 3 s on 4 vCPUs (AMD EPYC).", "Our DFT code, r²SCAN DFPT Γ-point phonons, permittivity and Born charges with their ground state (4 atoms, 486 k-points, 800-point k-mesh for the field's response in a reduced basis): 63 s on 16 vCPUs (AMD EPYC).", "pydefect, finite-size charge corrections, 11 runs: 2 s each on 4 vCPUs (Intel Xeon), summing to 22 s.", "Its runs, timed or not, include those on the perfect crystal, and the semilocal search for the defect's structures."]}}